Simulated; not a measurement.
{"formula": "AuBS2", "space_group": "C2/c", "property": "electronic permittivity and Born charges", "method": {"name": "HSE06 perturbation theory, with the ions held, on the structure from r²SCAN+rVV10", "program": "dft", "known_error": "In our tests of HSE06 on 19 crystals without moments, the electronic permittivity was typically 2% from the measured one, and at worst 35% too low."}, "notes": ["The indices and the reflectance, at normal incidence, hold well below the gap and above the vibrations, and the polarisability is by Clausius and Mossotti's relation. A single permittivity is a mean over directions, and the single index and the reflectance follow from the mean electronic permittivity. The principal indices are listed lowest first, and the birefringence is their spread.", "Tensors have x along a and y in the plane of a and b, and a Born tensor is that of the atom at its site's listed position, with a row for each direction of the field.", "The structure's stability wasn't tested in HSE06.", "The values leave out spin–orbit coupling.", "The remaining notes are on the crystal's structure and ground state.", "The gap in r²SCAN+rVV10 is typically 20 to 30% too narrow, by our tests."], "values": {"electronic_permittivity": 5.28, "refractive_index": 2.3, "principal_refractive_indices": [1.974, 2.361, 2.522], "birefringence": 0.548, "reflectance_below_the_gap": 0.155, "electronic_polarisability_Å3_per_formula_unit": 11.6, "electronic_permittivity_tensor": [[6.28, 0, 0.24], [0, 3.9, 0], [0.24, 0, 5.65]], "born_charges_e": [{"site": "Au", "mean": 0.54, "tensor": [[0.59, 0, 0.07], [0, 0.33, 0], [0.21, 0, 0.68]]}, {"site": "B", "mean": 1.28, "tensor": [[1.28, 0, -0.41], [0, 0.44, 0], [-0.61, 0, 2.11]]}, {"site": "S", "mean": -0.91, "tensor": [[-0.94, 0.61, 0.17], [0.14, -0.38, 0.01], [0.2, 0.12, -1.39]]}]}, "structure": {"cell": {"a": 7.129, "b": 9.767, "c": 5.203, "beta": 113.86}, "sites": [["Au", "4e", 0, 0.0742, 0.25], ["B", "4e", 0, 0.4957, 0.25], ["S", "8f", 0.1489, 0.3944, 0.5882]], "relaxed_in": "r²SCAN+rVV10", "starting_structure": "a calculated one from the Alexandria database"}, "ground_state": {"method": "r²SCAN+rVV10", "program": "dft", "energy_above_hull_meV_per_atom": 74, "magnetic_order": "none"}, "notes_on_the_results": {"notes": ["Light that passes straight through the layers has indices of 2.361 and 2.522, which differ by 0.161."]}, "run_times": {"this_property": ["HSE06 single point (8 atoms, 36 k-points): 9 s on 16 vCPUs (Intel Xeon).", "HSE06 DFPT permittivity and Born charges with their ground state (8 atoms, 36 k-points, further k-points of its own for the field's response): 85 s on 16 vCPUs (AMD EPYC).", "Together these used 25 vCPU-minutes."]}}